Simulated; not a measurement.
{"material": "amorphous SiO₂/largely crystalline HfO₂ with an oxide layer of 75% Ge and 25% Mg", "family": "dipole layers between amorphous silica and largely crystalline hafnia", "design": {"dopant": "Mg", "codopant": "Ge", "share": 75}, "added_cations_1e14_per_cm2": {"Ge": 5.44, "Mg": 1.81}, "method": "Learned potentials made this structure. NEP89 quenched the two films, and PET-MAD relaxed them, and then, with every mass set to 25 u, melted the middle of the stack at 5000 K, held it at 3200 K for 4.5 ps, cooled it to 1400 K in 9 ps and then to 100 K, and relaxed it. r²SCAN at 500 eV (PAW, Γ point, dipole correction) then relaxed it for up to 12 steps, towards 0.12 eV/Å. Atoms tagged 0 stayed where the potentials put them, and those tagged 2 moved as one body. The undoped stacks' and crystalline oxides' values were calculated beforehand in the DFT code, with the same PAW files. A threshold shift is the vacuum step of a blank, which is the same stack with a layer of HfO₂, less this stack's.", "check_against_measurements": "This method missed its check: for six elements, differences between mean shifts were 0.32 V off, where 0.25 was allowed and predicting no change gives 0.44. That supports a large change's direction, and not its size. The other quantities are unchecked. No measured shift was compared for Ge.", "limits": "There is no silicon channel, gate metal or fixed charge, and the layer was put at the interface by hand. The potentials have no explicit long-range electrostatics. PET-MAD's energies favour large dipoles more than r²SCAN's do, so it probably exaggerates differences between layers. The slab's free faces can set its gap. The melt's height is fixed by an assumed volume for each oxide, which the added thickness mostly repeats.", "note": "This is one small glass. Its step scatters from glass to glass by 0.6 to 1.2 V, depending on the layer, so only the mean of many is a prediction. A state's shares are as the DFT code divides it among the atoms, and another division would give other shares.", "zero_of_the_shifts": "The blank only adds HfO₂ to HfO₂, which should shift nothing, yet its vacuum step lies 0.26 ± 0.05 V from that of the stack with no layer, for an unknown cause. So the zero of these shifts is unsure by about that much, and those from the blank were mostly more negative than the measured ones. This layer's mean shift is negative from the blank and positive from the stack with no layer, so the calculation doesn't show which way it moves a threshold.", "threshold_shift_of_all_cells_V": {"mean": -0.193, "standard_error": 0.07, "cells": 127, "mean_from_the_stack_with_no_layer": 0.063}, "r2SCAN": {"vacuum_step_hafnia_less_silica_eV": -2.007, "slab_gap_eV": 3.67, "highest_filled_state_shares": {"O": 0.95, "Si": 0.04, "Hf": 0.0, "Ge": 0.0, "Mg": 0.02}, "lowest_empty_state_shares": {"O": 0.49, "Si": 0.0, "Hf": 0.37, "Ge": 0.14, "Mg": 0.0}, "threshold_shift_V": 1.123, "largest_force_left_eV_per_angstrom": 0.421, "dopants": {"Ge": {"effective_coordination_number": 3.96, "oxygen_bond_angstrom": 1.76, "share_of_its_oxygens_on_Si": 0.14, "share_of_its_oxygens_on_Hf": 0.73}, "Mg": {"effective_coordination_number": 3.38, "oxygen_bond_angstrom": 1.979, "share_of_its_oxygens_on_Si": 0.14, "share_of_its_oxygens_on_Hf": 0.71}}, "Si_O_Si_bridges": 46, "oxygens_on_one_Si": 4, "O_O_bonds": 0}, "structure_from_the_learned_potentials": {"cell_angstrom": [10.5, 10.5, 29.0], "elements": "O Si O O O O Si O O O Si O O Si O O Si Si Si O O Si O O O Si Si O Si O O O Si O O Si Si O O Si O Si O Si O O O O Si Si O O Si O O Si O O Si O O O O O O O Si O O O Si O O O Hf O O O O O Hf O O Hf O O Hf O O O Hf O O O Hf O O O Hf O Hf O O O O O O O O O O O Hf O O Hf Hf Hf O O Hf O O Hf Hf Hf Hf Hf Hf Hf O O O Hf Hf Hf O O O O O O Hf O O O Ge Ge O O O Ge O Ge Mg O O O O O O Mg O Ge O Ge", "tags": "0100100010110011011101001011001101001001100010000001001000010111011011111122122211121122122121122121112221121222221121222221212221111111211112121111111111111111111111", "positions_angstrom": [[7.891, 5.193, 6.416], [9.36, 1.792, 10.442], [6.822, 0.282, 8.146], [1.609, 0.13, 8.097], [1.742, 2.044, 10.331], [0.536, 1.276, 5.975], [8.693, 3.921, 7.081], [8.406, 7.182, 8.118], [3.654, 8.528, 11.866], [0.491, 7.145, 8.01], [8.903, 4.674, 10.179], [7.827, 1.75, 9.955], [2.058, 3.404, 5.467], [9.74, 7.282, 9.056], [9.736, 6.092, 10.2], [7.059, 8.842, 9.966], [4.563, 2.6, 8.355], [2.23, 7.853, 11.563], [2.813, 3.279, 10.489], [7.382, 4.94, 10.597], [5.439, 8.671, 7.85], [9.946, 9.376, 11.221], [3.94, 5.146, 5.328], [1.858, 6.798, 5.737], [2.607, 4.671, 9.667], [4.308, 0.776, 6.026], [6.045, 5.694, 11.092], [0.969, 8.901, 11.585], [6.03, 9.64, 9.0], [7.02, 7.79, 5.944], [6.038, 9.574, 12.285], [3.677, 0.493, 12.48], [7.302, 1.797, 8.412], [9.807, 8.758, 9.716], [4.41, 7.724, 5.582], [0.564, 7.515, 6.414], [7.092, 8.567, 11.575], [9.622, 7.086, 5.786], [4.414, 2.258, 5.278], [4.268, 3.967, 13.002], [7.212, 5.203, 15.961], [1.221, 1.483, 8.899], [6.127, 2.892, 8.453], [3.434, 6.524, 6.064], [4.813, 2.759, 13.958], [3.928, 3.719, 7.4], [5.436, 10.142, 5.669], [4.317, 1.161, 7.618], [8.194, 6.815, 6.537], [3.628, 3.622, 5.812], [8.135, 2.38, 7.128], [8.656, 8.777, 12.045], [0.884, 2.815, 6.396], [3.536, 6.479, 7.674], [10.123, 1.446, 9.058], [1.424, 10.497, 6.475], [8.848, 4.271, 8.641], [2.868, 0.084, 5.738], [5.616, 8.594, 6.233], [9.57, 3.362, 10.956], [0.703, 9.109, 6.156], [6.566, 7.046, 11.816], [3.019, 3.549, 12.052], [4.856, 10.148, 10.052], [10.112, 3.799, 6.307], [4.129, 2.597, 9.879], [3.388, 6.078, 9.29], [1.507, 2.741, 7.912], [4.907, 5.99, 9.942], [9.786, 0.518, 11.374], [4.529, 9.918, 11.686], [2.458, 7.154, 10.103], [4.978, 0.91, 18.2], [1.406, 5.893, 18.293], [10.154, 0.742, 22.193], [8.406, 10.126, 21.906], [1.649, 3.537, 17.449], [6.654, 9.804, 23.718], [8.405, 7.403, 21.714], [8.401, 2.153, 21.706], [8.273, 7.489, 19.502], [5.838, 7.473, 15.491], [8.348, 0.066, 15.092], [4.903, 8.657, 23.295], [8.482, 0.737, 17.978], [6.748, 2.118, 16.256], [1.402, 8.659, 23.299], [1.402, 4.88, 21.908], [1.853, 9.027, 18.703], [4.903, 10.127, 21.903], [8.402, 3.404, 23.292], [8.761, 6.424, 17.816], [8.404, 4.878, 21.906], [10.02, 6.2, 20.136], [0.046, 10.082, 18.368], [3.154, 2.112, 23.662], [3.158, 7.363, 23.671], [1.481, 0.981, 17.952], [6.653, 5.992, 22.197], [3.12, 0.99, 20.02], [1.415, 2.305, 19.51], [2.144, 2.431, 14.608], [4.901, 4.879, 21.907], [6.65, 7.364, 23.666], [6.652, 2.112, 23.66], [3.285, 6.424, 20.009], [10.25, 3.4, 19.548], [4.899, 7.404, 21.711], [7.153, 9.086, 20.151], [4.901, 2.153, 21.706], [10.15, 2.11, 23.665], [1.402, 10.128, 21.906], [3.153, 0.742, 22.191], [1.4, 7.406, 21.716], [0.552, 10.116, 14.05], [8.579, 2.212, 19.579], [8.404, 8.656, 23.297], [0.809, 3.349, 15.697], [3.152, 9.805, 23.719], [1.4, 2.155, 21.709], [4.902, 3.404, 23.292], [10.155, 9.803, 23.722], [10.15, 7.361, 23.674], [1.226, 7.339, 19.609], [10.152, 5.994, 22.2], [3.174, 4.824, 18.147], [1.401, 3.406, 23.294], [6.655, 0.741, 22.191], [3.152, 5.994, 22.199], [6.422, 3.889, 17.086], [9.998, 8.592, 19.547], [4.224, 3.719, 16.538], [6.681, 1.31, 20.012], [7.722, 7.124, 16.156], [4.758, 2.273, 19.673], [3.278, 10.345, 17.831], [6.652, 4.552, 23.72], [5.236, 3.983, 18.788], [4.539, 6.472, 17.827], [3.53, 0.856, 15.968], [8.977, 7.895, 14.84], [10.152, 4.551, 23.722], [6.512, 10.018, 18.656], [3.151, 4.552, 23.722], [7.955, 3.627, 18.379], [6.441, 6.437, 19.959], [9.768, 9.457, 14.954], [4.33, 7.423, 16.28], [2.792, 6.727, 15.747], [10.316, 9.406, 16.621], [0.85, 5.077, 14.796], [4.873, 7.246, 19.648], [7.388, 8.519, 17.676], [3.827, 2.434, 15.372], [2.268, 0.462, 13.798], [3.676, 5.044, 14.036], [2.988, 3.558, 19.704], [10.218, 0.915, 20.017], [9.584, 2.504, 15.997], [3.77, 9.008, 16.542], [4.743, 8.921, 19.066], [9.917, 5.025, 18.533], [1.876, 6.809, 12.774], [8.294, 1.355, 16.223], [5.441, 4.64, 12.156], [2.241, 5.988, 14.251]]}, "structure_after_r2SCAN": {"cell_angstrom": [10.5, 10.5, 29.0], "elements": "O Si O O O O Si O O O Si O O Si O O Si Si Si O O Si O O O Si Si O Si O O O Si O O Si Si O O Si O Si O Si O O O O Si Si O O Si O O Si O O Si O O O O O O O Si O O O Si O O O Hf O O O O O Hf O O Hf O O Hf O O O Hf O O O Hf O O O Hf O Hf O O O O O O O O O O O Hf O O Hf Hf Hf O O Hf O O Hf Hf Hf Hf Hf Hf Hf O O O Hf Hf Hf O O O O O O Hf O O O Ge Ge O O O Ge O Ge Mg O O O O O O Mg O Ge O Ge", "tags": "0100100010110011011101001011001101001001100010000001001000010111011011111122122211121122122121122121112221121222221121222221212221111111211112121111111111111111111111", "positions_angstrom": [[7.891, 5.193, 6.416], [9.343, 1.812, 10.442], [6.822, 0.282, 8.146], [1.609, 0.13, 8.097], [1.736, 2.077, 10.334], [0.536, 1.276, 5.975], [8.693, 3.921, 7.081], [8.406, 7.182, 8.118], [3.654, 8.723, 11.86], [0.491, 7.145, 8.01], [8.929, 4.699, 10.167], [7.816, 1.773, 9.954], [2.058, 3.404, 5.467], [9.74, 7.282, 9.056], [9.799, 6.092, 10.189], [7.049, 8.839, 9.968], [4.563, 2.6, 8.355], [2.262, 7.994, 11.578], [2.825, 3.304, 10.499], [7.427, 5.066, 10.563], [5.439, 8.671, 7.85], [9.92, 9.394, 11.213], [3.94, 5.146, 5.328], [1.858, 6.798, 5.737], [2.657, 4.725, 9.718], [4.308, 0.776, 6.026], [6.061, 5.776, 11.015], [0.96, 8.984, 11.573], [6.03, 9.64, 9.0], [7.02, 7.79, 5.944], [6.064, 9.673, 12.266], [3.78, 0.724, 12.363], [7.302, 1.797, 8.412], [9.789, 8.757, 9.718], [4.41, 7.724, 5.582], [0.564, 7.515, 6.414], [7.075, 8.606, 11.579], [9.622, 7.086, 5.786], [4.414, 2.258, 5.278], [4.304, 4.076, 12.923], [7.107, 6.027, 16.007], [1.221, 1.483, 8.899], [6.127, 2.892, 8.453], [3.434, 6.524, 6.064], [4.965, 2.972, 13.915], [3.928, 3.719, 7.4], [5.436, 10.142, 5.669], [4.317, 1.161, 7.618], [8.194, 6.815, 6.537], [3.628, 3.622, 5.812], [8.135, 2.38, 7.128], [8.641, 8.777, 12.043], [0.884, 2.815, 6.396], [3.536, 6.479, 7.674], [10.124, 1.454, 9.071], [1.424, 10.497, 6.475], [8.848, 4.271, 8.641], [2.868, 0.084, 5.738], [5.616, 8.594, 6.233], [9.557, 3.38, 10.963], [0.703, 9.109, 6.156], [6.5, 7.103, 11.84], [3.003, 3.537, 12.089], [4.877, 10.211, 10.017], [10.112, 3.799, 6.307], [4.123, 2.611, 9.878], [3.408, 6.142, 9.296], [1.507, 2.741, 7.912], [4.955, 6.116, 9.86], [9.738, 0.53, 11.371], [4.578, 10.064, 11.648], [2.501, 7.21, 10.159], [5.134, 1.707, 18.325], [1.651, 6.793, 18.299], [10.317, 1.664, 22.242], [8.569, 11.047, 21.955], [1.701, 4.345, 17.594], [6.817, 10.725, 23.767], [8.568, 8.324, 21.763], [8.565, 3.074, 21.756], [8.43, 8.305, 19.539], [5.89, 8.502, 15.702], [8.467, 0.676, 15.127], [5.066, 9.578, 23.344], [8.61, 1.492, 18.027], [6.902, 2.797, 16.143], [1.566, 9.58, 23.348], [1.565, 5.801, 21.958], [1.978, 9.983, 18.974], [5.066, 11.048, 21.953], [8.566, 4.325, 23.342], [8.846, 7.134, 17.886], [8.567, 5.799, 21.956], [10.22, 7.06, 20.169], [0.225, 10.943, 18.406], [3.318, 3.033, 23.712], [3.321, 8.284, 23.72], [1.725, 1.825, 17.908], [6.816, 6.913, 22.247], [3.256, 1.892, 20.094], [1.577, 3.182, 19.516], [2.387, 2.629, 14.784], [5.064, 5.8, 21.956], [6.813, 8.285, 23.715], [6.815, 3.033, 23.71], [3.422, 7.352, 20.114], [10.363, 4.256, 19.54], [5.062, 8.325, 21.76], [7.294, 9.923, 20.231], [5.064, 3.074, 21.756], [10.313, 3.032, 23.715], [1.566, 11.049, 21.955], [3.316, 1.664, 22.241], [1.563, 8.327, 21.766], [0.604, 10.623, 13.921], [8.724, 3.048, 19.594], [8.568, 9.577, 23.346], [1.102, 3.66, 15.866], [3.315, 10.726, 23.768], [1.563, 3.076, 21.758], [5.065, 4.325, 23.342], [10.318, 10.724, 23.771], [10.314, 8.282, 23.724], [1.409, 8.196, 19.668], [10.316, 6.915, 22.25], [3.337, 5.583, 18.036], [1.564, 4.327, 23.344], [6.818, 1.662, 22.24], [3.315, 6.915, 22.248], [6.485, 4.547, 17.018], [10.129, 9.418, 19.489], [4.319, 4.13, 16.503], [6.848, 2.158, 20.088], [7.766, 7.888, 16.284], [4.897, 3.124, 19.716], [3.468, 11.012, 17.914], [6.815, 5.473, 23.77], [5.325, 4.791, 18.695], [4.695, 7.244, 17.918], [4.094, 1.168, 16.089], [9.137, 8.528, 15.028], [10.316, 5.472, 23.772], [6.713, 10.858, 18.741], [3.314, 5.473, 23.772], [7.977, 4.274, 18.314], [6.584, 7.278, 20.019], [9.914, 10.096, 15.008], [4.367, 8.177, 16.375], [3.241, 6.922, 15.79], [10.557, 10.287, 16.631], [1.134, 5.352, 14.916], [5.016, 8.05, 19.659], [7.584, 9.314, 17.782], [4.117, 2.727, 15.414], [2.231, 1.012, 13.443], [3.824, 5.268, 13.878], [3.14, 4.436, 19.702], [10.403, 1.781, 20.031], [9.79, 3.046, 16.052], [3.295, 9.411, 16.785], [4.921, 9.715, 19.011], [10.272, 5.918, 18.498], [1.959, 7.066, 12.895], [8.418, 1.993, 16.229], [5.417, 4.637, 11.946], [2.496, 6.26, 14.318]]}, "run_times": ["melt and quench of 2 cells with the learned potential PET-MAD, 64 runs (166 atoms): 1,960 to 6,501 s each on 4 vCPUs (AMD EPYC, Intel Xeon).", "r²SCAN relaxation, 128 runs (166 atoms): 92 to 930 s each on 16 vCPUs (AMD EPYC, Intel Xeon).", "HSE06 single point, 4 runs (166 atoms): 463 to 975 s each on 16 vCPUs (AMD EPYC, Intel Xeon)."]}